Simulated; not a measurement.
{"formula": "Pd3Cu2Au6", "space_group": "P-1", "property": "electric field gradients and quadrupole couplings", "method": {"name": "r²SCAN", "program": "our DFT code", "known_error": "These runs use's own PAW data, which differ from the ground state's."}, "notes": ["The gradients are for atoms at rest. Vzz is the tensor's principal value of largest size. A coupling is the size of eQVzz/h, for the isotope's tabulated quadrupole moment Q (Stone, IAEA, INDC(NDS)-0833, 2021). A site's number counts its element's sites in the structure's order.", "Spin–orbit coupling is left out, which can move the gradients at and beside Au. In our tests it moved some heavy elements' by next to nothing, and Bi's in Bi₂Se₃ by over half."], "caution": "Some of these results are doubtful; see the notes after them.", "structure": {"cell": {"a": 4.884, "b": 6.218, "c": 6.333, "alpha": 107.71, "beta": 97.06, "gamma": 104.15}, "sites": [["Pd", "1a", 0, 0, 0], ["Pd", "2i", 0.2768, 0.1033, 0.4557], ["Cu", "2i", 0.3634, 0.4525, 0.2774], ["Au", "2i", 0.089, 0.3618, 0.8176], ["Au", "2i", 0.1886, 0.7243, 0.6332], ["Au", "2i", 0.4571, 0.8128, 0.0927]], "relaxed_in": "r²SCAN", "starting_structure": "a calculated one from the Alexandria database"}, "values": {"sites": {"Pd1": {"Vzz_1e21_V_per_m2": -1.38, "asymmetry": 0.83, "isotope": "105Pd", "quadrupole_coupling_size_MHz": 22.0, "highest_NQR_line_MHz": 5.97}, "Pd2": {"Vzz_1e21_V_per_m2": 1.1, "asymmetry": 0.18, "isotope": "105Pd", "quadrupole_coupling_size_MHz": 17.6, "highest_NQR_line_MHz": 5.25}, "Cu": {"Vzz_1e21_V_per_m2": -0.87, "asymmetry": 0.05, "isotope": "63Cu", "quadrupole_coupling_size_MHz": 4.61, "highest_NQR_line_MHz": 2.3}, "Au1": {"Vzz_1e21_V_per_m2": 3.73, "asymmetry": 0.32, "Vzz_axis": "at 37° to its shortest bond (to Au)", "isotope": "197Au", "quadrupole_coupling_size_MHz": 49.4, "highest_NQR_line_MHz": 25.1}, "Au2": {"Vzz_1e21_V_per_m2": 1.47, "asymmetry": 0.85, "Vzz_axis": "along its bonds to Cu and Pd", "isotope": "197Au", "quadrupole_coupling_size_MHz": 19.4, "highest_NQR_line_MHz": 10.8}, "Au3": {"Vzz_1e21_V_per_m2": -4.55, "asymmetry": 0.44, "Vzz_axis": "at 36° to its shortest bond (to Au)", "isotope": "197Au", "quadrupole_coupling_size_MHz": 60.2, "highest_NQR_line_MHz": 31.1}}}, "ground_state": {"method": "r²SCAN", "program": "our DFT code", "energy_above_hull_meV_per_atom": 30, "magnetic_order": "none"}, "notes_on_the_results": {"notes": ["At Au1, a coarser mesh of k-points changes the gradient by 7%.", "At Au2, a coarser mesh of k-points changes the gradient by 17%.", "At Au3, a coarser mesh of k-points changes the gradient by 6%.", "By Löwdin's projections in our DFT code, Au1's d orbitals hold 9.75 electrons, and dxy + dx²−y² − (dxz + dyz)/2 − dz² is 0.00, with z along the axis of Vzz; Au2's d orbitals hold 9.75 electrons, and dxy + dx²−y² − (dxz + dyz)/2 − dz² is −0.01, with z along the axis of Vzz; Au3's d orbitals hold 9.75 electrons, and dxy + dx²−y² − (dxz + dyz)/2 − dz² is +0.01, with z along the axis of Vzz. These counts move charge from anions to cations, so they compare only between sites with like neighbours, and to about 0.03 electron. A positive imbalance makes Vzz more positive, but uneven p orbitals, which aren't counted, often outweigh it.", "The gradient at Pd1 and Pd2 is what is left of large parts that cancel. In our repeats of gradients over 0.3 × 10²¹ V/m² that passed our other checks, our DFT code's and VASP's sizes differed by over a quarter at 3 of 36 sites of Pd.", "The gradient at Au1, Au2 and Au3 is less sure than the known error says. Those of linear gold(I) were 11 to 38% too small, and those of square-planar gold(III) up to 1.9 mm/s off, most of all where the measured one is near zero.", "At Pd1, Pd2 and Cu, a coarser mesh of k-points may change the gradient by up to a quarter, or by 0.04 × 10²¹ V/m² where it is small.", "Where the asymmetry is near 1, Vzz's sign and axis say little."]}, "run_times": {"this_property": ["Our DFT code, r²SCAN single point with electric field gradients (11 atoms, 1,134 k-points): 96 s on 16 vCPUs (Intel Xeon).", "Our DFT code, r²SCAN single point with electric field gradients on a coarser k-mesh as a check (11 atoms, 560 k-points): 47 s on 16 vCPUs (Intel Xeon).", "Our DFT code, r²SCAN single point (11 atoms, 560 k-points): 46 s on 16 vCPUs (AMD EPYC).", "Together these used 50 vCPU-minutes."]}}